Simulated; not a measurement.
{"formula": "Sr2AgAs", "space_group": "Amm2", "property": "orbital make-up of the electronic states", "method": {"name": "r²SCAN+rVV10, with Löwdin's projections of the states", "program": "our DFT code", "known_error": "In our tests on 61 crystals, our DFT code and VASP agreed within 0.05 eV on a centre and 1 point on a share nine times in ten, but another choice of orbitals often changes a share by 10 to 60% of itself, and typically moves a centre by 0.1 eV, or by 0.3 for an early metal's d and 0.7 for a metal's p."}, "notes": ["Our DFT code projects the states on free atoms' orbitals, made orthogonal by Löwdin's method, and our own script averages over energy, so counts and shares are approximate.", "A shell's centre is the mean energy of the middle 80% of its filled states, over all its element's atoms, and its marks are the means around their 10% and 90% points. Its count includes its share of the bonds, so a formally empty shell has one too.", "Energies are from the Fermi level, and states are counted down to −12 eV, or −17 for As 4s and As 4p. A shell may have gaps between its marks, so its centre is a mean and needn't be a level. Weight in a distant band can pull a mark far out, and the centre too.", "Densities of states are of both spins, and are converged to about 5%, except beside narrow peaks and in dips. Those at the Fermi level are averaged over about 0.1 eV, so beside a steep edge they take in its tail.", "The rest of the states lies in shells that aren't named, such as most elements' outer s, or in no orbital, as between the atoms. Most metals' empty p shells aren't projected on, so their neighbours' counts and shares take in part of that weight.", "The empty d shell of Sr is projected on for the shares, and not for the counts.", "The d shell of Sr is wide enough to take in part of the neighbours' states, so its weight at the Fermi level can be too high."], "caution": "The crystal's structure or ground state is in some doubt; see the notes after the results.", "values": {"filled_shells": {"Ag 4d": {"electrons_per_atom": 9.9, "centre_eV": -4.79, "lower_mark_eV": -4.9, "upper_mark_eV": -4.5}, "As 4s": {"electrons_per_atom": 1.8, "centre_eV": -10.04, "lower_mark_eV": -10.2, "upper_mark_eV": -7.6}, "As 4p": {"electrons_per_atom": 4.8, "centre_eV": -1.73, "lower_mark_eV": -3.7, "upper_mark_eV": -0.5}}, "states_at_the_fermi_level_per_eV_per_atom": 0.08, "mean_states_per_eV_per_atom_in_ranges_from_the_fermi_level": {"−1.5 to 0 eV": 0.61, "−0.3 to 0 eV": 0.19, "0 to 0.3 eV": 0.14, "0 to 1.5 eV": 0.28}, "shares_at_the_fermi_level_percent": {"Sr 4d": 51, "As 4p": 20, "Ag 4d": 1, "the rest": 27}, "states_at_the_fermi_level_per_eV_per_atom_of_its_element": {"Sr 4d": 0.082, "Ag 4d": 0.005, "As 4s": 0.001, "As 4p": 0.064}}, "structure": {"cell": {"a": 4.568, "b": 4.344, "c": 11.686}, "sites": [["Sr", "2a", 0, 0, 0], ["Sr", "2b", 0.5, 0, 0.2749], ["Ag", "2a", 0, 0, 0.7092], ["As", "2b", 0.5, 0, 0.5569]], "relaxed_in": "r²SCAN+rVV10", "starting_structure": "a calculated one from the Alexandria database"}, "ground_state": {"method": "r²SCAN+rVV10", "program": "our DFT code", "energy_above_hull_meV_per_atom": 111, "magnetic_order": "none"}, "notes_on_the_results": {"notes": ["Within 1.5 eV of the Fermi level the density of states, per eV and atom and averaged over about 0.1 eV, is highest (1.13) at −0.50 eV. It stays above half of that from −0.83 to −0.33 eV. Within 1.5 eV of the Fermi level it is lowest (0.069) at +0.05 eV.", "The remaining notes are on the crystal's structure and ground state.", "The ground state's bands, in r²SCAN+rVV10, touch or overlap only slightly, and that functional can close a real gap."]}, "run_times": {"this_property": ["Our DFT code, r²SCAN+rVV10 single point with density of states, 2 runs (4 atoms, 648 k-points, 3,840-point k-mesh for the density of states): 22 to 25 s each on 16 vCPUs (AMD EPYC).", "Of these, the runs added for the analysis of the shells (methods run: r²SCAN+rVV10) used 5.9 vCPU-minutes.", "Of these, the runs added for the analysis of the Fermi level (methods run: r²SCAN+rVV10) used 6.7 vCPU-minutes.", "A calculation may also rest on runs that weren't added for it."]}}